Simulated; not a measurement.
{"formula": "TiCoSi", "space_group": "Pnma", "property": "dilute substitutional solute", "of": {"solute": "Fe"}, "method": {"name": "r²SCAN supercell, relaxed in a fixed cell and corrected for its strain", "program": "dft", "known_error": "In pure non-magnetic metals, plain r²SCAN missed 22 measured heats of solution by 0.13 eV on average and up to 0.5, 32 changes of volume by 0.6 Å³ and up to 3.8, with transition metals' the worst, and 18 bindings with a vacancy by 0.07 eV and up to 0.2, and all three heats at saturation were 0.3 to 0.7 eV too high; no compound was checked; no magnet was checked in this functional."}, "notes": ["One atom of Fe took the place of one of Co or Ti or Si in a ferromagnetic supercell of 72 atoms that repeats every 9.9 Å, and the atoms were relaxed in the fixed cell. Each of three unlike sites was calculated.", "The remaining notes are on the crystal's structure and ground state.", "r²SCAN can give a metal moments that are too large, or that the real one lacks, and can choose the wrong order."], "caution": "The crystal's structure or ground state is in some doubt; see the notes after the results.", "values": {"replaces": "Co", "heat_of_solution_from_its_element_eV": -0.09, "chemical_potential_of_the_replaced_atom_for_that_heat_from_its_element_eV": -0.7, "heat_of_solution_at_saturation_eV": 0.26, "change_of_volume_Å3_per_solute_atom": 0.3, "solute_moment_μB": -1.1}, "structure": {"cell": {"a": 6.064, "b": 3.732, "c": 6.822}, "sites": [["Ti", "4c", 0.0109, 0.25, 0.1922], ["Co", "4c", 0.1498, 0.25, 0.5626], ["Si", "4c", 0.276, 0.25, 0.8856]], "relaxed_in": "r²SCAN", "starting_structure": "a calculated one from the Materials Project"}, "ground_state": {"method": "r²SCAN", "program": "dft", "energy_above_hull_meV_per_atom": 0, "magnetic_order": "ferromagnetic"}, "notes_on_the_results": {"notes": ["Its heat of solution on Co is −0.09 eV, counted from ferromagnetic bcc Fe (space group Im-3m), so dissolving it gives off heat. That is for the growth of the host that favours the solute most, with a chemical potential, counted from the element at 0 K, of −0.70 eV for Co, in equilibrium with solid TiSi from the Materials Project. The heat would be 0.54 eV on Ti and 1.48 eV on Si, in the growth that favours each. So those differences needn't be site preferences. The Fe prefers the site of Co to that of Ti by 0.95 eV where the host is grown poorest in Co, the site of Co to that of Ti by 0.39 eV where it is poorest in Ti, and the site of Co to that of Ti by 1.26 eV where it is poorest in Si. At saturation the heat on Co is 0.26 eV, with chemical potentials, counted from the elements at 0 K, of −0.11 eV for Fe and −0.45 eV for Co, in equilibrium with solid TiFeSi from the Materials Project. The higher the heat at saturation, the less dissolves. r²SCAN puts the magnetic metal Fe too low in energy beside many of its compounds, so a heat that is counted from it may be some tenths of an eV too high, above all where the solute loses its moment.", "With the Fe on Co, relaxing moves the nearest atoms: 4 Si by 0.01 Å outwards; 3 Ti by 0.02 Å inwards on average. The Fe stays on the site, and as nearest neighbours has 4 Si at 2.28 to 2.34 Å and 3 Ti at 2.66 Å. By the cell's stress and the host's bulk modulus, each atom of Fe would swell the crystal by 0.3 Å³, or 3% of a mean atom's volume. The Fe has a moment of 1.07 μB, against the host's. It changes the crystal's net moment by −2.43 μB.", "On Ti the Fe would change the volume by −4.3 Å³, has a moment of 2.66 μB against the host's, and has 5 Si at 2.50 to 2.60 Å and 6 Co at 2.72 to 2.84 Å. On Si it would change the volume by +1.9 Å³, has a moment of 2.67 μB along the host's, and has 4 Co at 2.28 to 2.33 Å and 5 Ti at 2.59 to 2.64 Å.", "No site between the atoms was calculated. Each cell was relaxed again after the Fe had been pushed 0.3 Å off its place, so that no symmetry could hold it. That gained no more than 0.02 eV. A lower form may still have been missed. Zero-point motion and the entropy of vibrations are left out.", "The remaining notes are on the crystal's structure and ground state.", "Learned potentials relaxed some other structures of this formula and put them higher, and DFT didn't calculate them, so one may still be lower."]}, "run_times": {"this_property": ["Choice of a supercell: 3 s on 16 vCPUs (AMD EPYC).", "r²SCAN single point (12 atoms, 960 k-points, spin-polarised): 2.3 min on 4 vCPUs (AMD EPYC).", "r²SCAN single point, 11 runs (spin-polarised): from 45 s (12 atoms, 960 k-points) to 16 min (72 atoms, 160 k-points) on 16 vCPUs (AMD EPYC), summing to 55 min.", "r²SCAN relaxation in a fixed cell, 9 runs (72 atoms, 18 k-points, spin-polarised): from 2.2 min (5 steps) to 4.0 min (7 steps) on 16 vCPUs (AMD EPYC), summing to 27 min.", "Together these used 22 vCPU-hours.", "Its runs, timed or not, include those on the perfect crystal, but not any shared ones behind its elements' energies and its competing phases."]}}